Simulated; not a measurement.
{"formula": "CoNi3Ge2", "space_group": "P-1", "property": "plasma frequency and Fermi velocity", "method": {"name": "r²SCAN", "program": "The DFT code and BoltzTraP2 26.3.1", "known_error": "In our tests on 28 metals, its plasma frequencies missed the measured ones by 13% in the median and were mostly too high, most of all in the magnets Fe and FeSn, at 1.7 and 2.6 times the measured."}, "notes": ["BoltzTraP2 interpolated the bands from 2702 irreducible k-points. The sums over the Fermi surface are at 300 K, without spin–orbit coupling. The plasma frequency is Drude's, unscreened. All electrons are taken to have one mean free path λ, which isn't calculated. Correlations that make electrons heavier are left out.", "These are the figures of the magnetic order that is given, and can change much with that order.", "The remaining notes are on the crystal's structure and ground state.", "r²SCAN puts the magnetic metals Cr, Fe and Co too low in energy beside many of their compounds, so one that has been made can seem unstable, most of all where that element is among its competing phases.", "r²SCAN can give a metal moments that are too large, or that the real one lacks, and can choose the wrong order."], "caution": "The crystal's structure or ground state is in some doubt; see the notes after the results.", "structure": {"cell": {"a": 4.955, "b": 4.998, "c": 6.468, "alpha": 71.43, "beta": 71.64, "gamma": 88.39}, "sites": [["Co", "2i", 0.2376, 0.0022, 0.4971], ["Ni", "2i", 0.1351, 0.3847, 0.1528], ["Ni", "2i", 0.247, 0.4992, 0.5029], ["Ni", "2i", 0.3702, 0.1226, 0.8377], ["Ge", "2i", 0.1116, 0.8559, 0.2146], ["Ge", "2i", 0.3915, 0.6482, 0.7725]], "relaxed_in": "r²SCAN", "starting_structure": "a calculated one from the Alexandria database"}, "values": {"plasma_frequency_eV": 2.06, "rms_fermi_velocity_1e5_m_per_s": 2.35, "resistivity_times_mean_free_path_1e-16_ohm_m2": 29.6, "lowest_plasma_frequency_eV": 1.96, "highest_plasma_frequency_eV": 2.17, "resistivity_times_mean_free_path_along_best_axis_1e-16_ohm_m2": 26.3, "resistivity_times_mean_free_path_along_worst_axis_1e-16_ohm_m2": 33.0}, "ground_state": {"method": "r²SCAN", "program": "dft", "energy_above_hull_meV_per_atom": 81, "magnetic_order": "antiferromagnetic"}, "notes_on_the_results": {"notes": ["The plasma frequency is 2.17 eV at 17° from [11−1], 2.05 at 8° from [1−1−1] and 1.96 at 11° from [101], with a root mean square of 2.06. On their own k-mesh, these sums have 0.35 states per eV and atom at the Fermi level.", "The resistivity times λ is 26.3 × 10⁻¹⁶ Ω m² at 14° from the normal to the ac plane, 30.2 at 24° from [10−1] and 33.0 at 12° from [111], with a harmonic mean of 29.6.", "The remaining notes are on the crystal's structure and ground state.", "The crystal's relaxation began in space group Ibam with 12 atoms in the primitive cell, and didn't keep that symmetry.", "Against the structure on which the magnetic orders were first compared, the lowest one's relaxation strains the crystal by up to 7.2% and shifts atoms by up to 0.29 Å."]}, "run_times": {"this_property": ["r²SCAN single point with band energies, 24 runs (24 atoms, 288 k-points, spin-polarised): from 88 s to 8.5 min (both of those: bands at 160 k-points) on 16 vCPUs, summing to 1.8 h.", "BoltzTraP2, band interpolation and Boltzmann transport, 4 runs (24 atoms, 24 bands): from 4 s (141 irreducible k-points) to 36 s (2,702 irreducible k-points) on 4 vCPUs (AMD EPYC), summing to 54 s.", "Together these used 28 vCPU-hours."]}}